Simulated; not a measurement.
{"formula": "BaCa2PuCl8", "space_group": "P2/m", "property": "magnetic ground state among collinear orders", "method": {"name": "r²SCAN+rVV10", "program": "dft", "known_error": "On compounds of Ce, Yb and the actinides in our tests, it told rightly whether a magnet has a net moment or is an antiferromagnet in 29 of 41, and gave moments to 30 of 43 that have no magnetic order."}, "notes": ["The moments are spins alone, and a site's is that within a sphere whose radius is about 0.4 of its atom's shortest bond.", "The values with spin–orbit coupling rest on a further run, with no atom moved and the spins started along c. All the others leave it out. A small change in an actinide's spin doesn't show that the coupling matters little.", "A partly filled 5f shell has several states in r²SCAN, and a calculation can end in one that is up to 0.1 eV per atom above the lowest, with another gap and another ranking of the magnetic orders. In our tests, r²SCAN put plutonium's dihalides, Pu₂Cl₅ and Pu₂Br₅ 50 to 150 meV per atom below mixtures of the metal and the trihalide. That is doubtful, since a study of the phase diagram of Pu and PuCl₃ found no lower chloride (Los Alamos report LADC-5728).", "The moments on plutonium are the spins alone, without the orbital moment, which opposes the spin and is usually as large or larger. The real moments on plutonium, and their order, may be quite different, or they may vanish. With five 5f electrons plutonium's real moment is about 1 μB at most, and with six it is zero, so a larger spin here doesn't mean a larger real moment.", "r²SCAN puts the filled 5f levels of plutonium too high and the empty ones too low, so the real gap may be much wider than r²SCAN's, as it was by 1.5 to 2 eV in our tests of three dioxides.", "The ground state's two gaps alone don't show whether spin–orbit coupling has inverted the bands.", "With spin–orbit coupling a gap in r²SCAN+rVV10 is usually too narrow, unless the bands are inverted, so it needn't be nearer the real one than the gap without."], "caution": "Some of these results are doubtful; see the notes after them.", "structure": {"cell": {"a": 6.607, "b": 8.691, "c": 6.305, "beta": 91.27}, "sites": [["Ba", "1a", 0, 0, 0], ["Ca", "2l", 0.5, 0.2541, 0.5], ["Pu", "1b", 0, 0.5, 0], ["Cl", "2m", 0.2693, 0, 0.613], ["Cl", "2n", 0.2656, 0.5, 0.6391], ["Cl", "4o", 0.2668, 0.2648, 0.1424]], "relaxed_in": "r²SCAN+rVV10", "starting_structure": "a calculated one from the Alexandria database"}, "values": {"magnetic_order": "ferromagnetic", "kind_of_order_is_decided_in_this_method": false, "net_moment_μB_per_formula_unit": 6.0, "magnetisation_T": 0.19, "site_moments_μB": {"Pu": 5.43}, "with_spin_orbit": {"sizes_of_spin_moments_μB": {"Pu": 5.26}, "net_spin_moment_μB_per_formula_unit": 5.87}, "without_it_on_the_same_k_points": {"sizes_of_spin_moments_μB": {"Pu": 5.43}, "net_spin_moment_μB_per_formula_unit": 6.0}, "list_of_orders": [{"order": "parallel spins", "energy_meV_per_magnetic_atom": 0}, {"order": "spins opposed in none of the Pu–Pu pairs at 6.31 Å, none at 6.61 Å and all at 8.69 Å", "energy_meV_per_magnetic_atom": 0.0}, {"order": "spins opposed in all of the Pu–Pu pairs at 6.31 Å, all at 6.61 Å and none at 8.69 Å", "energy_meV_per_magnetic_atom": 0.0}, {"order": "spins opposed in all of the Pu–Pu pairs at 6.31 Å, all at 6.61 Å and all at 8.69 Å", "energy_meV_per_magnetic_atom": 0.2}]}, "ground_state": {"method": "r²SCAN+rVV10", "program": "dft", "energy_above_hull_meV_per_atom": 95}, "notes_on_the_results": {"notes": ["By their coarse meshes of k-points, the list's energies can be several meV off.", "The lowest orders that were compared lie within 1 meV per magnetic atom of each other, so in this method the crystal would order only below about 10 K, if at all, unless other pairs of spins couple more strongly.", "The magnetic order is undecided, since the lowest states are too close to rank with confidence. One of them has opposed spins and no net moment, and the values are for another.", "This is the lowest state found from eight collinear starts. The list's distances and energies, per Pu, are from rougher runs with fewer k-points, on the structure relaxed from parallel spins. With the full k-points, and relaxed only where that promised a gain, the best other state lies 0.3 meV per Pu higher. The gap depends on the order: in r²SCAN+rVV10 and on the same k-points, another state, with opposed spins and no net moment, has a gap that is 0.12 eV wider. The list leaves out further states, from +0.3 up."]}}